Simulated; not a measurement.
{"formula": "NiGa2O4", "space_group": "R3m", "property": "refractive index and optical absorption", "method": {"name": "r²SCAN+U by independent particles, moved to HSE06's gap, without excitons, local fields, phonons or spin–orbit coupling", "program": "dft", "known_error": "We have no test on magnets, and in our tests on 54 other crystals with direct gaps over 1.2 eV, it missed the refractive index measured below the gap by 3% on average."}, "notes": ["In a magnet one shift for all transitions is crude, and those within an ion's own shell, which colour many such crystals, are missing.", "The onsets share the error of HSE06's gap. In our tests on 44 magnetic insulators of 3d metals, HSE06 missed the measured gap, mostly an edge of absorption, by 0.7 eV on average, and was usually too wide.", "The remaining notes are on the crystal's structure and ground state.", "In our tests on oxides of divalent Mn or Ni, the gap in r²SCAN with a U was mostly too narrow, by up to 1.8 eV.", "r²SCAN+U can choose the wrong magnetic order, or give one to a crystal that really has none."], "caution": "The crystal's structure or ground state is in some doubt; see the notes after the results.", "structure": {"cell": {"a": 5.861, "c": 14.45}, "sites": [["Ni", "3a", 0, 0, 0], ["Ni", "3a", 0, 0, 0.3737], ["Ga", "3a", 0, 0, 0.6184], ["Ga", "9b", 0.1693, 0.8307, 0.83], ["O", "3a", 0, 0, 0.2366], ["O", "3a", 0, 0, 0.7524], ["O", "9b", 0.1551, 0.8449, 0.0893], ["O", "9b", 0.1754, 0.8246, 0.5753]], "relaxed_in": "r²SCAN+U (U = 2.4 eV on Ni)", "starting_structure": "a calculated one from the Alexandria database"}, "values": {"refractive_index_at_long_wavelengths": 1.95, "electronic_permittivity": 3.79, "refractive_index_at_589_nm": 1.99, "refractive_index_at_589_nm_by_polarisation": {"across c": 1.98, "along c": 1.99}, "birefringence_at_long_wavelengths": 0.006, "birefringence_at_589_nm": 0.011, "abbe_number": 30, "onset_of_direct_absorption_at_1_per_μm_eV": 3.68, "onset_above_band_gap_eV": 0.84, "onset_of_direct_absorption_at_10_per_μm_eV": 4.72, "direct_absorption_at_589_nm_per_μm": 0, "efficiency_of_an_ideal_solar_cell_0.5_μm_thick_by_direct_absorption_percent": 2.2}, "ground_state": {"method": "r²SCAN+U", "program": "dft", "energy_above_hull_meV_per_atom": 65, "magnetic_order": "antiferromagnetic"}, "notes_on_the_results": {"notes": ["Every transition is moved up by 0.91 eV, which makes the least direct gap 2.95 eV, as in HSE06. The band gap in HSE06 is 2.84 eV, and without phonons nothing is absorbed between the two.", "The transition across r²SCAN+U's least direct gap is weak: its Kane energy 2|p|²/m is 0.42 eV, as a mean over polarisations (0.00 across c and 1.3 along c). The first transition at that point whose mean Kane energy is 1 eV or more lies 1.55 eV higher.", "Direct absorption that is under 1 per μm, but can still matter in a thick piece, begins at the least direct gap of 2.95 eV.", "Some polarisation reaches 1 per μm at 3.02 eV, and at 3.82 eV all of them do, a spread of 0.80 eV. By axis, it is first reached at 3.82 eV across c and 3.02 eV along c.", "Up to 10 eV, the mean ε₂, smoothed by 0.1 eV, has a peak of 2.8 at 7.2 eV.", "Sunlight (AM1.5G) offers 2.8 mA/cm² above the band gap of 2.84 eV, of which a film 500 nm thick on a mirror, with no reflection at its front, absorbs 1.0 by direct transitions. With only the radiative loss of a perfect absorber with that gap, a film's efficiency would be 2.2%.", "The remaining notes are on the crystal's structure and ground state.", "The crystal lies 65 meV per atom above another structure of this formula, one from OQMD in space group P4_122."]}, "run_times": {"this_property": ["HSE06 single point with band energies (28 atoms, 36 k-points, bands at 3 k-points, spin-polarised): 1.9 min on 16 vCPUs (AMD EPYC).", "r²SCAN+U single point with independent-particle optics (28 atoms, 200 k-points, 226 bands, k·p interpolation between the k-points, spin-polarised): 93 s on 16 vCPUs (AMD EPYC).", "r²SCAN+U single point with independent-particle optics (28 atoms, 200 k-points, 1 k-point for the optics, 57 empty bands, spin-polarised): 80 s on 16 vCPUs (AMD EPYC).", "Together these used 77 vCPU-minutes."]}}